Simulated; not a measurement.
{"formula": "Mg2Pt5Sb", "space_group": "Pbam", "property": "orbital make-up of the electronic states", "method": {"name": "r²SCAN, with Löwdin's projections of the states", "program": "our DFT code", "known_error": "In our tests on 61 crystals, our DFT code and VASP agreed within 0.05 eV on a centre and 1 point on a share nine times in ten, but another choice of orbitals often changes a share by 10 to 60% of itself, and typically moves a centre by 0.1 eV, or by 0.3 for an early metal's d and 0.7 for a metal's p."}, "notes": ["Our DFT code projects the states on free atoms' orbitals, made orthogonal by Löwdin's method, and our own script averages over energy, so counts and shares are approximate.", "A shell's centre is the mean energy of the middle 80% of its filled states, over all its element's atoms, and its marks are the means around their 10% and 90% points. Its count includes its share of the bonds, so a formally empty shell has one too.", "Energies are from the Fermi level, and states are counted down to −12 eV, or −17 for Sb 5s and Sb 5p. A shell may have gaps between its marks, so its centre is a mean and needn't be a level. Weight in a distant band can pull a mark far out, and the centre too.", "Densities of states are of both spins, and are converged to about 5%, except beside narrow peaks and in dips. Those at the Fermi level are averaged over about 0.1 eV, so beside a steep edge they take in its tail.", "The rest of the states lies in shells that aren't named, such as most elements' outer s, or in no orbital, as between the atoms. Most metals' empty p shells aren't projected on, so their neighbours' counts and shares take in part of that weight.", "These states are calculated without spin–orbit coupling, which would split Pt 5d and Sb 5p."], "structure": {"cell": {"a": 5.665, "b": 11.093, "c": 4.058}, "sites": [["Mg", "4g", 0.1951, 0.1416, 0], ["Pt", "2b", 0, 0, 0.5], ["Pt", "4g", 0.2234, 0.3849, 0], ["Pt", "4h", 0.0431, 0.7449, 0.5], ["Sb", "2d", 0, 0.5, 0.5]], "relaxed_in": "r²SCAN", "starting_structure": "a calculated one from the Alexandria database"}, "values": {"filled_shells": {"Pt 5d": {"electrons_per_atom": 9.2, "centre_eV": -3.73, "lower_mark_eV": -5.9, "upper_mark_eV": -1.7}, "Sb 5s": {"electrons_per_atom": 1.6, "centre_eV": -11.13, "lower_mark_eV": -12.5, "upper_mark_eV": -3.8}, "Sb 5p": {"electrons_per_atom": 3.5, "centre_eV": -5.47, "lower_mark_eV": -7.9, "upper_mark_eV": -1.5}}, "states_at_the_fermi_level_per_eV_per_atom": 0.43, "mean_states_per_eV_per_atom_in_ranges_from_the_fermi_level": {"−1.5 to 0 eV": 0.33, "−0.3 to 0 eV": 0.31, "0 to 0.3 eV": 0.48, "0 to 1.5 eV": 0.37}, "shares_at_the_fermi_level_percent": {"Pt 5d": 56, "Sb 5p": 9, "Sb 5s": 4, "the rest": 30}, "states_at_the_fermi_level_per_eV_per_atom_of_its_element": {"Pt 5d": 0.38, "Sb 5s": 0.14, "Sb 5p": 0.32}}, "ground_state": {"method": "r²SCAN", "program": "our DFT code", "energy_above_hull_meV_per_atom": 0, "magnetic_order": "none"}, "notes_on_the_results": {"notes": ["Within 1.5 eV of the Fermi level the density of states, per eV and atom and averaged over about 0.1 eV, is highest (0.82) at the lower end of that range. Within 1.5 eV of the Fermi level it is lowest (0.12) at −0.45 eV."]}, "run_times": {"this_property": ["Our DFT code, r²SCAN single point with density of states (16 atoms, 252 k-points, 1,152-point k-mesh for the density of states): 47 s on 16 vCPUs (AMD EPYC)."]}}